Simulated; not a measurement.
{"formula": "Fr2SeI4", "space_group": "I4/mmm", "property": "spin–orbit splittings at the band edges", "method": {"name": "r²SCAN with spin–orbit coupling", "program": "dft", "known_error": "In our tests on 11 semiconductors with no atom heavier than tellurium, r²SCAN's split-off energies were typically 5% under the measured ones (in Carrier and Wei, arXiv:cond-mat/0403409), while its gaps are usually too narrow, and its spin splittings have had only one test against measurement (Sakano et al., arXiv:1205.3005)."}, "notes": ["The bands, and so the gap, were made self-consistent with spin–orbit coupling, with no atom moved.", "The crystal has an inversion, which with time reversal keeps every level twofold, so no band's spins are split.", "Coordinates of k are in the reciprocal axes of the conventional cell.", "The remaining notes are on the crystal's structure and ground state.", "Nearly all the compounds of Fr from which the hull is built are copies of like elements' compounds, so a missing competing phase is likelier than usual.", "The gap of a halide in r²SCAN+rVV10 is typically 25 to 35% too narrow, by our tests."], "structure": {"cell": {"a": 8.334, "c": 10.472}, "sites": [["Fr", "4d", 0, 0.5, 0.25], ["Se", "2a", 0, 0, 0], ["I", "8h", 0.2403, 0.2403, 0]], "relaxed_in": "r²SCAN+rVV10", "starting_structure": "a guess, made by putting other elements into another crystal's structure, with its cell estimated from like compounds, by learned potentials and a fit to DFT's volumes"}, "values": {"r²SCAN_gap_without_the_coupling_eV": 1.73, "r²SCAN_gap_with_the_coupling_eV": 1.68, "valence_top_at": "Γ", "conduction_bottom_at": "near k = (0.5, 0, 0)", "valence_spin_splitting_meV": 0, "valence_spin_splitting_coefficient_α_eV_Å": 0, "conduction_spin_splitting_meV": 0, "conduction_spin_splitting_coefficient_α_eV_Å": 0}, "ground_state": {"method": "r²SCAN+rVV10", "program": "dft", "energy_above_hull_meV_per_atom": 64, "magnetic_order": "none"}, "notes_on_the_results": {"notes": ["Without the coupling, neither edge is a threefold level that lies clear of the other bands, so no split-off energy is given."]}, "run_times": {"this_property": ["r²SCAN single point, 2 runs (7 atoms): 8 s (3×3×3 k-mesh) and 19 s (5×5×5 k-mesh) on 4 vCPUs (Intel Xeon).", "r²SCAN single point with band energies, 3 runs (7 atoms, 3×3×3 k-mesh): from 7 s (bands at 17 k-points) to 20 s (bands at 26 k-points) on 4 vCPUs, summing to 44 s.", "r²SCAN+SOC single point with band energies (7 atoms, 3×3×3 k-mesh, with a search for the band edges over many further k-points): 89 s on 16 vCPUs (AMD EPYC).", "Together these used 28 vCPU-minutes."]}}